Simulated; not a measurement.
{"formula": "In3Si23", "space_group": "Pm-3n", "property": "Bader charges", "method": {"name": "r²SCAN, with Bader's analysis of the density", "program": "our DFT code", "known_error": "In our tests on over 100 crystals, our DFT code's and VASP's mean charges of an element differed by 0.01 e in the median, and by about 0.3 e at most, in perchlorates, where our DFT code's match a calculation with all the electrons."}, "notes": ["Sites are numbered by element in the order of the structure's list, and are given only where an element's atoms differ by 0.05 e or more.", "A Bader charge is not an oxidation state: in a salt it's usually smaller, and in an alloy it also counts how the atoms share the space.", "Our own script averages the atoms' charges, and gives any maximum of the density on a bond between two like atoms of a non-metal or metalloid to those atoms.", "Electrons between the atoms, as in an electride, count as an atom's unless the density has a maximum there."], "values": {"mean_charges_e": {"In": 0.48, "Si": -0.06}, "charges_of_unlike_sites_e": {"Si1": -0.04, "Si2": -0.03, "Si3": -0.09}, "mean_basin_volumes_Å3": {"In": 26.9, "Si": 19.4}}, "structure": {"cell": {"a": 10.189}, "sites": [["In", "6c", 0.25, 0, 0.5], ["Si", "6d", 0.25, 0.5, 0], ["Si", "16i", 0.1842, 0.1842, 0.1842], ["Si", "24k", 0, 0.1173, 0.3074]], "relaxed_in": "r²SCAN", "starting_structure": "a calculated one from the Alexandria database"}, "ground_state": {"method": "r²SCAN", "program": "our DFT code", "energy_above_hull_meV_per_atom": 126, "magnetic_order": "none"}, "run_times": {"this_property": ["Our DFT code, r²SCAN single point with Bader charges (52 atoms, 5×5×5 k-mesh): 32 s on 16 vCPUs (AMD EPYC)."]}}